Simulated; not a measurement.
{"title": "A matched pair for the selective deposition of HfO₂: HfCl₄, with Hacac as the inhibitor, on Cu(111) and on SiOCH", "precursor": "HfCl₄ [hafnium tetrachloride]", "inhibitor": "Hacac [acetylacetone (enol)]", "co-reactant": "H₂O [water]", "series": ["Selective deposition: each precursor, after Hacac [acetylacetone (enol)], on two surfaces. The first is bare Cu(111), and the second is methylated amorphous SiO₂ (a model of SiOCH), with 2.8 Si–CH₃ and 1.4 OH per nm²", "Selective deposition: HfCl₄ [hafnium tetrachloride], after each inhibitor, on two surfaces. The first is bare Cu(111), and the second is methylated amorphous SiO₂ (a model of SiOCH), with 2.8 Si–CH₃ and 1.4 OH per nm²", "Selective deposition: HfCl₄ [hafnium tetrachloride], after Hacac [acetylacetone (enol)], on two surfaces. The first is bare Cu(111), and the second is each member in turn"], "method": "Plane-wave PAW DFT, on periodic slabs. Learned potentials quenched any glass and proposed the poses and paths, and r²SCAN+rVV10 refined the lowest, so it gives the structures, bond lengths and charges. The other functionals' energies are single points on those structures, with hybrids only where the slab has a gap. A lower pose or path may exist, and only a few sorts of first reaction were searched. On a layer those were up to three sorts at what is left of the surface, and one attack on the inhibitor.", "known_errors": "Such calculations failed our test of whether they predict a measured selectivity. A kinetic rule, which we fixed beforehand, turned their energies into a call of growth on one surface, on the other, or with no selectivity. It was right for 22 of 50 published cases (44%), where always saying “no selectivity” is right for 25. Of the 25 selective cases it got 6 and had 3 backwards, and it called 9 of the other 25 selective. Where all the functionals agreed it was right for 19 of 38. On 24 further cases it got 11, as does that same guess. This tests the slabs, the energies and that rule together, and says nothing of any one energy's accuracy. The simpler comparisons of rates that are given here weren't tested themselves, and neither they nor the methods' agreement should be read as a forecast of whether or where a film grows. Each surface is one small, ideal patch, which is taken to stay as it is. A rate is that of the most reactive site that was found, however scarce, so a face with few such sites can seem as reactive as one with many. Steps, grain boundaries, dirt, later reactions, the precursor's decomposition in the gas and the growth of nuclei are left out, so a ratio of first steps' rates isn't a film's selectivity. This method's transition states missed our check against measurements: r²SCAN+rVV10 put 18 of 19, mostly of small molecules on silicon and metals, lower against the gas than experiments do, and was off by 0.38 eV on average (76% of their mean size, or 3.7 decades in a rate at 250 °C), and rev-vdW-DF2 by 0.30 eV (59%). A second check judged r²SCAN+rVV10's mean errors by pass marks that we fixed beforehand. Its measurements are mostly of small molecules, and its desorptions mostly of weakly bound ones, near 200 K. The 55 free-energy barriers to desorption from metals were 22% off, mostly too high, which passes, but is no better than guessing one value for all (rev-vdW-DF2 was 30% off, mostly too low, and misses). Without Au and Ag r²SCAN+rVV10's error is 32%, which would miss. The 31 on bare oxides and graphite were 18% off, which passes (rev-vdW-DF2 was 29% off, and misses). The 20 prefactors of desorption were 1.5 decades off, mostly too high, which only just passes, but is no better than guessing one value for all. The 16 free-energy barriers to a first reaction on metals were 26% off, mostly too low, which misses (rev-vdW-DF2 was 26% off, mostly too low, and misses). The 14 free-energy barriers to a layer's decomposition on metals were 51% off, mostly too high, which misses, and is no better than guessing one value for all (rev-vdW-DF2 was 50% off, and misses). The worst was four times too high, in a perfect layer that left its fragments no free site, and 3 more layers gave no value. The 10 chances that a precursor reacts at a collision were 4.2 decades off, too high in 8, which misses, and is no better than guessing one value for all (rev-vdW-DF2 was 4.0 decades off, too high in 8, and misses). About half of those references are our estimates from the dose that saturates a face, whereas the calculation is for its best site. The 12 chances that H₂ or CH₄ reacts at a collision with a metal were 1.6 decades off, too high in 12, which passes (rev-vdW-DF2 was 1.0 decades off, too high in 10, and passes). The 43 full layers' densities were 27% off, which misses. On metals the outcome was right for 42 of 43 molecules that react on heating, and 18 of 27 that leave whole, which misses. Another 5 of its slowest cases hadn't ended. No rate was checked for a precursor of Mo, Ru or Hf, on a native oxide, or for any precursor on a layer. The SiOCH slab may not be in its lowest form. ", "definitions": "Energies are electronic ones, in eV, with no zero-point term. A binding energy, a top and a reaction energy count from the surface and the molecule apart, and are negative where they lie lower. A reaction's top is its highest saddle, or what stands in for one, and its products may lie higher still. Its barrier is that top above the whole molecule's bound state, as it's given. No barrier was searched between that state and the gas or a path's start, so the desorption barrier is taken as the binding's size. A reaction's values are those of the site where its path was followed, and its product may lie lower at another. A table of the fastest reaction's rates takes each method's own fastest at each temperature. But on a layer each reaction's way in from the gas was followed too, and gives the top where it's the harder step. A layer's loss counts from the intact layer, with any co-reactant apart. It's that of one of the better-held molecules, so a weaker one may go sooner, and the last ones later. A method that has no value for it is given r²SCAN+rVV10's in the fates. Those and the uptakes are a freshly dosed layer's, before any co-reactant. A star marks what is bound to the surface, and ·H a molecule or ligand that has taken up a hydrogen.", "rates": {"about": "Rates are by transition-state theory, from each named method's energies on r²SCAN+rVV10's structures, with a value for each temperature. The spread is the range of the methods' logarithms. rev-vdW-DF2 and optB88-vdW are close kin, so their agreement shows little. Gases are ideal, with their translation, rigid rotation, symmetry number and spin. Calculated vibrations are r²SCAN+rVV10's harmonic ones, of the whole molecule and of the surface's light atoms that it engages. A small imaginary one counts as real, and any under 50 cm⁻¹ is raised to that. Vibrations from the clean face are r²SCAN+rVV10's harmonic ones for the same sort of state without the inhibitor, so they leave out any entropy that crowding takes. Estimated vibrations come from a rule of ours, which turns a gas's rigid motions into soft vibrations and is fitted to calculated ones, so their prefactors are only typical ones. On 919 calculated states, most of them outside that fit, it misses the free energy's thermal part by 12% on average (about 13-fold in a rate at 280 °C), and by far more with bulky ligands, so it's shifted to match a like calculated state where there is one. Every site is taken to cover 0.2 nm², to match the calculated one, to ignore its neighbours and to trap each molecule that strikes it while it's empty. Desorption follows from that by detailed balance. “At once” marks a constant over kT/h, about 10¹³ s⁻¹, where this theory fails and no spread is given. A reaction's rate is how fast an unreacted site is converted for good, if that were its only reaction. A product can fall back until its by-product leaves, or until a further step uses it up, which is assumed to take a second. Only the time that a site spends unreacted is counted, so a rate can exceed that step's. A layer's group that leaves as a molecule counts as lost only once it's in the gas. An H atom that splits off an arriving molecule on a metal is assumed not to return. The rate includes the wait for a molecule, so it can't exceed the collisions, and methods that all reach that limit may still differ on the barrier. Tunnelling, other conformers and a weakly bound molecule's free gliding are left out, so the spread isn't the whole error. These are single steps on an ideal face, and not rates of growth.", "celsius": [150, 250, 350], "pressures_Pa": {"precursor": 10, "inhibitor": 100, "co-reactant": 100}}, "surfaces": {"Cu(111)": {"is": "bare Cu(111)", "work_function_eV": {"r²SCAN+rVV10": 4.93}}, "SiOCH": {"is": "methylated amorphous SiO₂ (a model of SiOCH), with 2.8 Si–CH₃ and 1.4 OH per nm²", "note": "This is one patch of 1.5 nm² of one glass, whose sites differ from each other and from other patches'. It has strained small rings, and hollows about 5 Å deep. Its methyls are all on top, where a real low-k film also has them inside, and often pores.", "slab's_band_edges_from_the_vacuum_eV": {"r²SCAN+rVV10": {"highest_filled": -7.73, "lowest_empty": -1.43}, "HSE06-D3(BJ)": {"highest_filled": -8.57, "lowest_empty": -1.24}}}}, "precursor_on_the_clean_surfaces": {"Cu(111)": {"cell": "0.88 nm², 64 atoms before the gas, 4×4 k-points and 510 eV", "whole_molecule": {"held_by": "4 bonds between its Hf and the face's Cu and 3 bonds between its Cl and the face's Cu", "shortest_distances_Å": {"its Hf to the face's Cu": 2.51, "its Cl to the face's Cu": 2.43}, "its_most_stretched_bond": "Hf–Cl, by 8%", "bader_charge_of_the_bound_molecule_e": -0.3, "binding_energy_eV": {"r²SCAN+rVV10": -1.24, "rev-vdW-DF2": -0.72, "optB88-vdW": -0.78, "spread": "0.52 eV (42%)"}, "vibrations": "calculated", "desorption": {"log10_prefactor_per_second_at_250_C": 16.5, "log10_rate_constant_per_second": {"r²SCAN+rVV10": [3.0, 5.6, 7.4], "rev-vdW-DF2": [9.2, 10.6, 11.6], "optB88-vdW": [8.5, 10.1, 11.1], "spread": [6.2, 5.0, 4.2]}}}, "fastest_reaction_by_r²SCAN+rVV10_at_250_C": {"equation": "HfCl₄ → HfCl₃* + Cl*", "doubts": ["Some of these results are doubtful; see the notes after them."], "sort": "scission of its Hf–Cl bond", "lengths_at_its_top_Å": {"Hf–Cl, parting": 2.95}, "bader_charge_of_the_gas's_atoms_at_its_end_e": -0.21, "barrier_eV": {"r²SCAN+rVV10": 0.13, "rev-vdW-DF2": 0.08, "optB88-vdW": 0.08, "spread": "0.05 eV (38%)"}, "top_eV": {"r²SCAN+rVV10": -1.11, "rev-vdW-DF2": -0.64, "optB88-vdW": -0.7, "spread": "0.47 eV (42%)"}, "reaction_energy_eV": {"r²SCAN+rVV10": -1.19, "rev-vdW-DF2": -0.71, "optB88-vdW": -0.77, "spread": "0.48 eV (40%)"}, "vibrations": "calculated", "log10_prefactor_per_second_at_250_C": 12.8, "notes_on_the_results": {"doubts": ["By r²SCAN+rVV10 at 250 °C its product mostly falls back, so its rate rests on the assumed further step, and would be higher if that is quicker, as when its parts move apart on the metal or one of them desorbs."]}}, "log10_rate_of_the_fastest_reaction_per_site_per_second": {"r²SCAN+rVV10": [0.0, -1.4, -3.1], "rev-vdW-DF2": [-4.6, -6.1, -7.0], "optB88-vdW": [-3.9, -5.5, -6.5], "spread": [4.6, 4.7, 3.9]}}, "SiOCH": {"cell": "1.45 nm², 109 atoms before the gas, 1×1 k-points and 540 eV", "whole_molecule": {"held_by": "2 bonds between its Hf and the face's O and 1 hydrogen bond between its Cl and the face's H", "shortest_distances_Å": {"its Hf to the face's O": 2.38, "its Cl to the face's H": 2.38}, "its_most_stretched_bond": "Hf–Cl, by 6%", "bader_charge_of_the_bound_molecule_e": -0.06, "binding_energy_eV": {"r²SCAN+rVV10": -0.98, "rev-vdW-DF2": -0.8, "optB88-vdW": -1.02, "HSE06-D3(BJ)": -1.08, "ωB97M-V": -1.1, "spread": "0.30 eV (31%)"}, "vibrations": "calculated", "desorption": {"log10_prefactor_per_second_at_250_C": 16.8, "log10_rate_constant_per_second": {"r²SCAN+rVV10": [6.3, 8.3, 9.6], "rev-vdW-DF2": [8.4, 10.0, 11.1], "optB88-vdW": [5.8, 7.9, 9.3], "HSE06-D3(BJ)": [5.1, 7.3, 8.8], "ωB97M-V": [4.9, 7.2, 8.7], "spread": [3.5, 2.8, 2.4]}}}, "fastest_reaction_by_r²SCAN+rVV10_at_250_C": {"equation": "O–H* + HfCl₄ → O–HfCl₃* + HCl", "sort": "exchange of its Cl with the face's O–H", "lengths_at_its_top_Å": {"O–H, parting": 1.35, "H–Cl, forming": 1.45, "Hf–O, forming": 2.02}, "barrier_eV": {"r²SCAN+rVV10": 0.69, "rev-vdW-DF2": 0.59, "optB88-vdW": 0.64, "HSE06-D3(BJ)": 0.69, "ωB97M-V": 0.88, "spread": "0.29 eV (42%)"}, "top_eV": {"r²SCAN+rVV10": -0.29, "rev-vdW-DF2": -0.22, "optB88-vdW": -0.39, "HSE06-D3(BJ)": -0.39, "ωB97M-V": -0.22, "spread": "0.17 eV (59%)"}, "reaction_energy_with_the_by_product_in_the_gas_eV": {"r²SCAN+rVV10": -0.18, "rev-vdW-DF2": -0.17, "optB88-vdW": -0.29, "HSE06-D3(BJ)": -0.32, "ωB97M-V": -0.25, "spread": "0.15 eV (83%)"}, "the_same_with_the_product_settled_to_a_lower_form_which_the_rates_do_not_use_eV": {"r²SCAN+rVV10": -0.28, "rev-vdW-DF2": -0.26, "optB88-vdW": -0.42, "HSE06-D3(BJ)": -0.46, "ωB97M-V": -0.36, "spread": "0.20 eV (71%)"}, "desorption_barrier_of_the_by_product_eV": {"r²SCAN+rVV10": 0.34, "rev-vdW-DF2": 0.27, "optB88-vdW": 0.37, "HSE06-D3(BJ)": 0.33, "ωB97M-V": 0.35, "spread": "0.10 eV (29%)"}, "vibrations": "calculated", "log10_prefactor_per_second_at_250_C": 12.4}, "log10_rate_of_the_fastest_reaction_per_site_per_second": {"r²SCAN+rVV10": [3.4, 2.7, 2.3], "rev-vdW-DF2": [2.7, 2.1, 1.7], "optB88-vdW": [4.0, 3.6, 3.0], "HSE06-D3(BJ)": [4.1, 3.6, 3.1], "ωB97M-V": [2.7, 2.1, 1.7], "spread": [1.4, 1.5, 1.4]}}}, "inhibitor_on_the_clean_surfaces": {"Cu(111)": {"cell": "0.88 nm², 64 atoms before the gas, 4×4 k-points and 540 eV", "whole_molecule": {"held_by": "no bond or hydrogen bond, going by distances", "shortest_distances_Å": {"its O to the face's Cu": 2.33}, "bader_charge_of_the_bound_molecule_e": -0.06, "binding_energy_eV": {"r²SCAN+rVV10": -0.81, "rev-vdW-DF2": -0.54, "optB88-vdW": -0.69, "spread": "0.27 eV (33%)"}, "vibrations": "calculated", "desorption": {"log10_prefactor_per_second_at_250_C": 16.5, "log10_rate_constant_per_second": {"r²SCAN+rVV10": [7.9, 9.5, 10.6], "rev-vdW-DF2": [11.1, 12.2, 12.8], "optB88-vdW": [9.3, 10.7, 11.6], "spread": [3.2, 2.7, 2.2]}}}, "fastest_reaction_by_r²SCAN+rVV10_at_250_C": {"equation": "Hacac → acac* + H*, by O–H scission", "doubts": ["Some of these results are doubtful; see the notes after them."], "sort": "scission of its O–H bond", "lengths_at_its_top_Å": {"O–H, parting": 1.39}, "bader_charge_of_the_gas's_atoms_at_its_end_e": -1.04, "barrier_eV": {"r²SCAN+rVV10": 1.0, "rev-vdW-DF2": 1.08, "optB88-vdW": 1.11, "spread": "0.11 eV (11%)"}, "top_eV": {"r²SCAN+rVV10": 0.19, "rev-vdW-DF2": 0.54, "optB88-vdW": 0.42, "spread": "0.35 eV (184%)"}, "reaction_energy_eV": {"r²SCAN+rVV10": -1.01, "rev-vdW-DF2": -0.4, "optB88-vdW": -0.54, "spread": "0.61 eV (60%)"}, "vibrations": "calculated", "log10_prefactor_per_second_at_250_C": 12.7, "notes_on_the_results": {"doubts": ["By r²SCAN+rVV10 at 250 °C its H could return within a second, so its rate holds only if that H is carried off.", "Its reaction energy is that of a lower form of the product, to which no way was calculated."]}}, "log10_rate_of_the_fastest_reaction_per_site_per_second": {"r²SCAN+rVV10": [0.5, 0.6, 0.8], "rev-vdW-DF2": [-3.7, -2.8, -2.1], "optB88-vdW": [-2.2, -1.6, -1.1], "spread": [4.2, 3.4, 2.9]}, "other_reactions": [{"equation": "Hacac → C₅H₇O₂* + H*, by C–H scission", "r²SCAN+rVV10": {"top_eV": 0.07, "reaction_energy_eV": -0.78}}]}, "SiOCH": {"cell": "1.45 nm², 109 atoms before the gas, 1×1 k-points and 540 eV", "whole_molecule": {"held_by": "1 hydrogen bond between its O and the face's H", "shortest_distances_Å": {"its O to the face's H": 1.67}, "bader_charge_of_the_bound_molecule_e": 0.04, "binding_energy_eV": {"r²SCAN+rVV10": -0.84, "rev-vdW-DF2": -0.79, "optB88-vdW": -1.01, "HSE06-D3(BJ)": -0.89, "ωB97M-V": -0.87, "spread": "0.22 eV (26%)"}, "vibrations": "calculated", "desorption": {"log10_prefactor_per_second_at_250_C": 17.5, "log10_rate_constant_per_second": {"r²SCAN+rVV10": [8.8, 10.5, 11.6], "rev-vdW-DF2": [9.4, 11.0, 12.0], "optB88-vdW": [6.8, 8.9, 10.3], "HSE06-D3(BJ)": [8.2, 10.0, 11.2], "ωB97M-V": [8.5, 10.2, 11.4], "spread": [2.6, 2.1, 1.7]}}}, "fastest_reaction_by_r²SCAN+rVV10_at_250_C": {"equation": "OH* + Hacac → acac* + H₂O", "doubts": ["Its top is the highest structure on the lowest way through all that DFT's search calculated, and may be no true saddle.", "Some of these results are doubtful; see the notes after them."], "sort": "condensation of its O–H with the face's O–H group", "lengths_at_its_top_Å": {"O–H, parting": 2.33, "Si–O, parting": 2.37, "H–O, forming": 0.98, "Si–O, forming": 1.65}, "barrier_eV": {"r²SCAN+rVV10": 1.14, "rev-vdW-DF2": 1.24, "optB88-vdW": 1.19, "HSE06-D3(BJ)": 1.22, "ωB97M-V": 1.07, "spread": "0.17 eV (15%)"}, "top_eV": {"r²SCAN+rVV10": 0.29, "rev-vdW-DF2": 0.45, "optB88-vdW": 0.18, "HSE06-D3(BJ)": 0.33, "ωB97M-V": 0.2, "spread": "0.27 eV (93%)"}, "reaction_energy_with_the_by_product_in_the_gas_eV": {"r²SCAN+rVV10": 0.31, "rev-vdW-DF2": 0.36, "optB88-vdW": 0.1, "HSE06-D3(BJ)": 0.22, "ωB97M-V": 0.09, "spread": "0.27 eV (87%)"}, "the_same_with_the_product_settled_to_a_lower_form_which_the_rates_do_not_use_eV": {"r²SCAN+rVV10": 0.0, "rev-vdW-DF2": 0.05, "optB88-vdW": -0.13, "HSE06-D3(BJ)": -0.03, "ωB97M-V": -0.12, "spread": "0.18 eV"}, "desorption_barrier_of_the_by_product_eV": {"r²SCAN+rVV10": 0.28, "rev-vdW-DF2": 0.21, "optB88-vdW": 0.26, "HSE06-D3(BJ)": 0.23, "ωB97M-V": 0.26, "spread": "0.07 eV (25%)"}, "vibrations": "calculated", "log10_prefactor_per_second_at_250_C": 11.7, "notes_on_the_results": {"doubts": ["An approximate top stands in for its transition state, so its rate is rough."]}}, "log10_rate_of_the_fastest_reaction_per_site_per_second": {"r²SCAN+rVV10": [-5.6, -4.7, -4.0], "rev-vdW-DF2": [-7.5, -6.2, -5.3], "optB88-vdW": [-4.3, -3.6, -3.1], "HSE06-D3(BJ)": [-6.1, -5.0, -4.3], "ωB97M-V": [-4.4, -3.7, -3.2], "spread": [3.2, 2.6, 2.2]}, "other_reactions": [{"equation": "Hacac → acac* + H*, by O–H scission, opening one of the face's Si–O bonds", "r²SCAN+rVV10": {"top_eV": 0.83, "reaction_energy_eV": -1.02}, "notes_on_the_results": {"doubts": ["A path with a saddle 0.10 eV lower was passed over, for its poorer product or its other stages."]}}]}}, "inhibitor_layers": {"Cu(111)": {"form": "a layer of C₅H₇O₂ from Hacac, held by O–Cu bonds (Hacac → C₅H₇O₂* + ½ H₂)", "molecules_in_the_cell": 4, "molecules_per_nm2": 2.7, "height_Å": 4.5, "bonds_to_the_face": {"O–Cu": {"for_each_molecule": 3.8, "mean_Å": 2.13}}, "share_of_the_face_hidden_from_above": 0.86, "widest_opening_from_above_Å": 1.4, "widest_opening_with_one_missing_Å": 4.9, "energy_of_adding_the_first_eV": {"r²SCAN+rVV10": -0.77, "rev-vdW-DF2": -0.24, "optB88-vdW": -0.4, "spread": "0.53 eV (69%)"}, "loss_by_H₂O": {"equation": "C₅H₇O₂* + H₂O → Hacac + OH*", "doubts": ["An estimate of a top's vibrations is raised by 0.13 eV at 500 K, which is the median excess of the calculated ones in like losses.", "Some of these results are doubtful; see the notes after them."], "top_eV": {"r²SCAN+rVV10": -0.08, "rev-vdW-DF2": -0.04, "optB88-vdW": -0.05, "spread": "0.04 eV"}, "reaction_energy_with_the_by_product_in_the_gas_eV": {"r²SCAN+rVV10": 0.63, "rev-vdW-DF2": 0.44, "optB88-vdW": 0.67, "spread": "0.23 eV (37%)"}, "vibrations": "calculated and estimated", "log10_rate_per_molecule_per_second": {"r²SCAN+rVV10": [-0.1, 1.2, 2.0], "rev-vdW-DF2": [1.9, 2.4, 2.6], "optB88-vdW": [-0.7, 0.8, 1.7], "spread": [2.6, 1.6, 0.9]}, "notes_on_the_results": {"doubts": ["A constrained structure stands in for its transition state, so its rate is rough.", "This is of H₂O's binding. The face has rearranged under the bound molecule, in that 2 of its Cu–O bonds parted. The binding includes that, and no barrier to it was searched for."]}}}, "SiOCH": {"form": "a layer of C₅H₇O₂ from Hacac, held by O–Si bonds, in place of some of the face's OH (Hacac + OH* → C₅H₇O₂* + H₂O)", "doubts": ["Some of these results are doubtful; see the notes after them."], "molecules_in_the_cell": 1, "molecules_per_nm2": 0.7, "height_Å": 2.1, "bonds_to_the_face": {"O–Si": {"for_each_molecule": 2.0, "mean_Å": 1.8}}, "share_of_the_face_hidden_from_above": 0.25, "widest_opening_from_above_Å": 8.6, "face's_protons_left_in_the_cell": {"O–H": 1}, "energy_of_adding_the_first_eV": {"r²SCAN+rVV10": 0.0, "rev-vdW-DF2": 0.04, "optB88-vdW": -0.14, "HSE06-D3(BJ)": -0.03, "ωB97M-V": -0.12, "spread": "0.18 eV"}, "notes_on_the_results": {"doubts": ["By r²SCAN+rVV10 this form wouldn't be taken up in 100 s at 100 Pa and then stay for a second, between 100 and 300 °C, so the layer may not form.", "The layer that we call full hides 25% of the face, not counting the face's own groups, and has an opening 8.6 Å wide. Molecules in another form might fill that."]}}}, "precursor_on_a_full_layer": {"Cu(111)": {"cell": "1.48 nm², with 164 atoms in the slab and its layer, 2×2 k-points and a cutoff of 540 eV", "doubts": ["Some of these results are doubtful; see the notes after them."], "not_searched": ["No further reaction was searched, since in the learned potential the precursor reacts freely with the face itself."], "whole_molecule": {"held_by": "bonding of its Hf to an inhibitor's O, bonding of its Cl to the face's Cu and bonding of its Hf to the face's Cu", "shortest_distances_Å": {"its Cl to the face's Cu": 2.37, "its Hf to an inhibitor's O": 2.07}, "height_of_its_Hf_above_the_undisturbed_layer's_highest_heavy_atom_Å": -0.9, "bader_charge_of_the_bound_molecule_e": -0.14, "binding_energy_eV": {"r²SCAN+rVV10": -2.15, "rev-vdW-DF2": -1.73, "optB88-vdW": -1.86, "spread": "0.42 eV (20%)"}, "vibrations": "estimated", "desorption": {"log10_prefactor_per_second_at_250_C": 16.8, "log10_rate_constant_per_second": {"r²SCAN+rVV10": [-8.1, -3.3, -0.1], "rev-vdW-DF2": [-3.1, 0.7, 3.3], "optB88-vdW": [-4.5, -0.4, 2.3], "spread": [5.0, 4.0, 3.4]}}}, "fastest_reaction_by_r²SCAN+rVV10_at_250_C": {"equation": "HfCl₄ → HfCl₃* + Cl*", "doubts": ["Some of these results are doubtful; see the notes after them."], "sort": "scission of its Hf–Cl bond", "lengths_at_its_top_Å": {"Hf–Cl, parting": 3.21}, "barrier_eV": {"r²SCAN+rVV10": 0.17, "rev-vdW-DF2": 0.21, "optB88-vdW": 0.23, "spread": "0.06 eV (35%)"}, "top_eV": {"r²SCAN+rVV10": -1.98, "rev-vdW-DF2": -1.52, "optB88-vdW": -1.63, "spread": "0.46 eV (23%)"}, "vibrations": "from the clean face and estimated", "log10_prefactor_per_second_at_250_C": 13.1, "notes_on_the_results": {"doubts": ["The search moved inhibitors by up to 4.4 Å across the face, and the energies include that. No barrier to those moves was calculated, so the layer may block more than this shows."]}}, "log10_rate_of_the_fastest_reaction_per_site_per_second": {"r²SCAN+rVV10": [4.2, 4.1, 4.1], "rev-vdW-DF2": [4.2, 4.1, 4.0], "optB88-vdW": [4.2, 4.1, 4.0], "spread": [0.0, 0.0, 0.1]}, "notes_on_the_results": {"doubts": ["The search moved inhibitors by up to 4.3 Å across the face, and the energies include that. No barrier to those moves was calculated, so the layer may block more than this shows."]}}, "SiOCH": "It wasn't calculated, since this layer isn't shown to stay at any of these temperatures, by any of the methods."}, "precursor_on_a_layer_with_one_molecule_missing": {"Cu(111)": {"cell": "1.48 nm², with 150 atoms in the slab and its layer, 2×2 k-points and a cutoff of 540 eV", "doubts": ["Some of these results are doubtful; see the notes after them."], "not_searched": ["No further reaction was searched, since in the learned potential the precursor reacts freely with the face itself."], "whole_molecule": {"held_by": "bonding of its Hf to an inhibitor's O, bonding of its Cl to the face's Cu and bonding of its Hf to the face's Cu", "shortest_distances_Å": {"its Cl to the face's Cu": 2.37, "its Hf to an inhibitor's O": 2.08}, "height_of_its_Hf_above_the_undisturbed_layer's_highest_heavy_atom_Å": -0.8, "bader_charge_of_the_bound_molecule_e": -0.12, "binding_energy_eV": {"r²SCAN+rVV10": -2.3, "rev-vdW-DF2": -1.89, "optB88-vdW": -2.0, "spread": "0.41 eV (18%)"}, "vibrations": "estimated", "desorption": {"log10_prefactor_per_second_at_250_C": 16.8, "log10_rate_constant_per_second": {"r²SCAN+rVV10": [-9.8, -4.7, -1.3], "rev-vdW-DF2": [-5.0, -0.8, 2.0], "optB88-vdW": [-6.2, -1.8, 1.2], "spread": [4.8, 3.9, 3.3]}}}, "fastest_reaction_by_r²SCAN+rVV10_at_250_C": {"equation": "HfCl₄ → HfCl₃* + Cl*", "doubts": ["Some of these results are doubtful; see the notes after them."], "sort": "scission of its Hf–Cl bond", "lengths_at_its_top_Å": {"Hf–Cl, parting": 3.02}, "barrier_eV": {"r²SCAN+rVV10": 0.96, "rev-vdW-DF2": 1.06, "optB88-vdW": 1.0, "spread": "0.10 eV (10%)"}, "top_eV": {"r²SCAN+rVV10": -1.34, "rev-vdW-DF2": -0.83, "optB88-vdW": -1.0, "spread": "0.51 eV (38%)"}, "reaction_energy_eV": {"r²SCAN+rVV10": -1.47, "rev-vdW-DF2": -0.92, "optB88-vdW": -1.07, "spread": "0.55 eV (37%)"}, "vibrations": "from the clean face and estimated", "log10_prefactor_per_second_at_250_C": 13.1, "notes_on_the_results": {"doubts": ["By r²SCAN+rVV10 at 250 °C its product mostly falls back, so its rate rests on the assumed further step, and would be higher if that is quicker, as when its parts move apart on the metal or one of them desorbs."]}}, "log10_rate_of_the_fastest_reaction_per_site_per_second": {"r²SCAN+rVV10": [-9.5, -7.5, -6.2], "rev-vdW-DF2": [-11.2, -8.9, -7.4], "optB88-vdW": [-10.8, -8.5, -7.0], "spread": [1.7, 1.4, 1.2]}, "notes_on_the_results": {"doubts": ["The search moved inhibitors by up to 4.4 Å across the face, and the energies include that. No barrier to those moves was calculated, so the layer may block more than this shows."]}}, "SiOCH": "It wasn't calculated, since this layer isn't shown to stay at any of these temperatures, by any of the methods."}, "comparison": {"about": "These are calculated steps on ideal slabs, and no forecast of whether or where a film grows, even where the methods agree. A rule that we built on such steps called 22 of 50 published cases of selective deposition rightly (44%), where always saying “no selectivity” gets 25. What follows comes from the same states as the rates above. The precursor's uptake is how often an empty site gains it for at least a second. Where the bound molecule stays that long, every collision is assumed to count, less any that a calculated saddle before that state turns back. Otherwise it's the collisions times the chance of its likeliest reaction that leaves its central atom there. It has a range where a product can fall back or carry that atom off, or where the whole molecule, if it ignored its neighbours, would fill most sites but leaves within a second, as the further step that uses that state up takes a second or no time. Where r²SCAN+rVV10 has a by-product leave within that second, its calculated exit is the further step, and gives no range. By our own criterion the inhibitor stays where a lone molecule takes the layer's form within 100 s at 100 Pa, and then can't return to the gas within a second. A form that loses an H to a metal, or an acidic one to a bare metallic nitride's N or a metal's adsorbed O (whose hop to the metal is assumed), stays instead unless it's over 0.2 eV uphill in free energy, with that H adsorbed or gone as H₂ at 0.1 Pa, and always where we lack the H's energy. The layer is then taken to be complete, unless heat removes one of its molecules, or takes one over the top of a scission on a metal (other than a β hydrogen's), within a second, which may only thin it, and the precursor then has no rate. Nor has it where a form that wouldn't last crosses such a top, or loses one of two fragments other than H, sooner than it returns to the gas. Otherwise, where no form stays the surface is taken to be clean, though a few molecules may still break there, and where only another form does, whose layer wasn't calculated, the precursor has no rate. A layer is full by our own cut-off on what a further molecule gains, and a missing molecule's site is as it was before the inhibitor came. Further bonds, cross-links and reactions of a molecule's leftover ligands are left out, and only a few sorts of loss were searched. A form that has given off a by-product is assumed not to return, though on a hydroxylated oxide it might, by taking a neighbouring OH's proton.", "the_inhibitor's_fate": {"Cu(111)": {"note": "These leave out its decomposition, which has no calculated rate.", "r²SCAN+rVV10": ["stays unless it decomposes", "stays unless it decomposes", "stays unless it decomposes"], "rev-vdW-DF2": ["doesn't stay", "doesn't stay", "doesn't stay"], "optB88-vdW": ["reacts too slowly to stay", "stays only if its by-product can't return", "doesn't stay"]}, "SiOCH": {"r²SCAN+rVV10": ["reacts too slowly to stay", "reacts too slowly to stay", "reacts too slowly to stay"], "rev-vdW-DF2": ["reacts too slowly to stay", "reacts too slowly to stay", "reacts too slowly to stay"], "optB88-vdW": ["reacts too slowly to stay", "reacts too slowly to stay", "reacts too slowly to stay"], "HSE06-D3(BJ)": ["reacts too slowly to stay", "reacts too slowly to stay", "reacts too slowly to stay"], "ωB97M-V": ["reacts too slowly to stay", "reacts too slowly to stay", "reacts too slowly to stay"]}}, "log10_of_the_precursor's_uptake_on_Cu(111)_over_that_on_SiOCH": {"without the inhibitor": {"r²SCAN+rVV10": ["-2.3 to 0.7", "-4.2 to 1.4", "-5.4 to 1.8"], "rev-vdW-DF2": ["-7.3 to 1.5", "-8.1 to 2.0", "-8.7 to 2.3"], "optB88-vdW": ["-8.0 to 0.1", "-9.0 to 0.5", "-9.5 to 1.0"], "spread": [5.7, 4.8, 4.1]}}, "at_250_C": {"the inhibitor": "By r²SCAN+rVV10, on Cu(111) the inhibitor stays unless it decomposes, and on SiOCH it reacts too slowly to stay. On Cu(111) the layer's form lasts only if the H that it loses is carried off. On Cu(111) H₂O removes a better-held molecule of the layer in very roughly 10^-1 s (C₅H₇O₂* + H₂O → Hacac + OH*, +0.6 eV). What that leaves can differ from the calculated gap. On Cu(111) no rate is given for the layer's loss by heat. On SiOCH the inhibitor would react in about 10^4.7 s, so a longer dose or a slightly lower barrier would leave some of it. On SiOCH the inhibitor's own barrier is rough, as its top is no saddle. By rev-vdW-DF2, on Cu(111) it doesn't stay.", "without the inhibitor": "By r²SCAN+rVV10, on Cu(111) the precursor is taken up by reacting (HfCl₄ → HfCl₃* + Cl*), at about 10^-1 s⁻¹, or at about 10^4 s⁻¹ if that product, which can fall back, is used up at once. On SiOCH the precursor is taken up by reacting (O–H* + HfCl₄ → O–HfCl₃* + HCl), at about 10^3 s⁻¹. Its calculated uptake is left undecided between the two by all 3 methods."}}, "run_times": {"about": "Measured hours of all the calculations that this pair draws on, most of which other records share. A card is a GPU.", "programs": ["dft", "dft", "PET-MAD-S 1.6.0", "simple-dftd3 1.7"], "r²SCAN+rVV10": {"core_hours": 1008.9}, "rev-vdW-DF2": {"core_hours": 114.05}, "optB88-vdW": {"core_hours": 104.65}, "HSE06-D3(BJ)": {"core_hours": 3.81, "card_hours": 0.08}, "ωB97M-V": {"core_hours": 13.31, "card_hours": 0.19}, "searches, and other runs": {"core_hours": 399.92, "card_hours": 0.19}}}